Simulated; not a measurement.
{"material": "amorphous SiO₂/largely crystalline HfO₂ with an oxide layer of 75% In and 25% La", "family": "dipole layers between amorphous silica and largely crystalline hafnia", "design": {"dopant": "La", "codopant": "In", "share": 75}, "added_cations_1e14_per_cm2": {"In": 5.44, "La": 1.81}, "method": "Learned potentials made this structure. NEP89 quenched the two films, and PET-MAD relaxed them, and then, with every mass set to 25 u, melted the middle of the stack at 5000 K, held it at 3200 K for 4.5 ps, cooled it to 1400 K in 9 ps and then to 100 K, and relaxed it. r²SCAN at 500 eV (PAW, Γ point, dipole correction) then relaxed it for up to 12 steps, towards 0.12 eV/Å. Atoms tagged 0 stayed where the potentials put them, and those tagged 2 moved as one body. The undoped stacks' and crystalline oxides' values were calculated beforehand in the DFT code, with the same PAW files. A threshold shift is the vacuum step of a blank, which is the same stack with a layer of HfO₂, less this stack's.", "check_against_measurements": "This method missed its check: for six elements, differences between mean shifts were 0.32 V off, where 0.25 was allowed and predicting no change gives 0.44. That supports a large change's direction, and not its size. The other quantities are unchecked. No measured shift was compared for In.", "limits": "There is no silicon channel, gate metal or fixed charge, and the layer was put at the interface by hand. The potentials have no explicit long-range electrostatics. PET-MAD's energies favour large dipoles more than r²SCAN's do, so it probably exaggerates differences between layers. The slab's free faces can set its gap. The melt's height is fixed by an assumed volume for each oxide, which the added thickness mostly repeats.", "note": "This is one small glass. Its step scatters from glass to glass by 0.6 to 1.2 V, depending on the layer, so only the mean of many is a prediction. A state's shares are as the DFT code divides it among the atoms, and another division would give other shares.", "zero_of_the_shifts": "The blank only adds HfO₂ to HfO₂, which should shift nothing, yet its vacuum step lies 0.26 ± 0.05 V from that of the stack with no layer, for an unknown cause. So the zero of these shifts is unsure by about that much, and those from the blank were mostly more negative than the measured ones. This layer's mean shift is negative from the blank and positive from the stack with no layer, so the calculation doesn't show which way it moves a threshold.", "threshold_shift_of_all_cells_V": {"mean": -0.252, "standard_error": 0.069, "cells": 127, "mean_from_the_stack_with_no_layer": 0.016}, "r2SCAN": {"vacuum_step_hafnia_less_silica_eV": -1.838, "slab_gap_eV": 3.439, "highest_filled_state_shares": {"Si": 0.0, "O": 0.94, "Hf": 0.03, "In": 0.03, "La": 0.01}, "lowest_empty_state_shares": {"Si": 0.01, "O": 0.57, "Hf": 0.07, "In": 0.32, "La": 0.03}, "threshold_shift_V": 0.055, "largest_force_left_eV_per_angstrom": 0.116, "dopants": {"In": {"effective_coordination_number": 4.79, "oxygen_bond_angstrom": 2.139, "share_of_its_oxygens_on_Si": 0.29, "share_of_its_oxygens_on_Hf": 0.62}, "La": {"effective_coordination_number": 5.08, "oxygen_bond_angstrom": 2.433, "share_of_its_oxygens_on_Si": 0.33, "share_of_its_oxygens_on_Hf": 0.58}}, "Si_O_Si_bridges": 43, "oxygens_on_one_Si": 10, "O_O_bonds": 0}, "structure_from_the_learned_potentials": {"cell_angstrom": [10.5, 10.5, 29.0], "elements": "Si Si Si O O Si O Si O O O O O Si O Si O Si O O O Si O O Si O O O O O Si Si Si O Si Si O Si O O O O Si O Si O O O O O Si Si O O O Si Si O O O Si O O Si O O O O O O O O O O Hf O Hf Hf Hf O O Hf O O O O O O Hf Hf O Hf Hf O O Hf Hf O O Hf Hf Hf O O O Hf O Hf O Hf Hf O O O O O Hf O O Hf O O O O O O O O O O Hf O O O O O Hf O O Hf O O O Hf In O O In In O O In In O O O O O In La O La O O", "tags": "01111111100001010101110111110010001100111110011111000000000100001001011121112222112112211221212212122121211122121112112211112121121122212122222111111111111111111111", "positions_angstrom": [[6.223, 4.49, 6.429], [6.076, 4.337, 9.526], [8.459, 2.582, 10.337], [4.85, 4.968, 12.54], [4.636, 0.024, 16.349], [1.341, 5.566, 10.577], [1.055, 4.922, 9.12], [3.513, 1.183, 16.06], [0.129, 5.619, 11.601], [4.187, 0.811, 5.778], [7.568, 8.087, 5.88], [6.368, 3.982, 7.957], [7.666, 4.291, 5.681], [3.869, 8.909, 11.62], [9.73, 7.758, 7.361], [4.558, 1.244, 11.884], [4.166, 2.169, 7.973], [7.305, 0.622, 12.005], [9.373, 4.705, 7.616], [8.528, 1.69, 11.723], [8.988, 5.226, 14.75], [10.379, 8.597, 12.86], [4.89, 8.663, 6.234], [0.99, 7.69, 13.645], [7.456, 8.186, 12.68], [6.008, 5.914, 9.814], [7.234, 7.778, 11.113], [6.986, 10.424, 10.584], [3.679, 10.112, 8.072], [10.27, 10.38, 7.089], [7.504, 0.184, 9.083], [9.988, 9.17, 8.103], [6.169, 7.696, 6.689], [6.127, 0.39, 8.254], [6.148, 7.507, 9.902], [3.945, 4.032, 11.58], [9.416, 6.224, 5.332], [9.2, 7.764, 5.827], [9.818, 3.354, 10.021], [2.789, 5.673, 14.378], [4.28, 10.257, 12.466], [1.916, 7.04, 10.204], [1.346, 8.542, 10.233], [8.571, 9.499, 8.78], [10.389, 3.931, 8.628], [4.845, 8.318, 10.454], [8.29, 1.592, 9.062], [7.252, 3.641, 10.401], [2.522, 9.423, 10.883], [7.464, 9.824, 12.951], [9.216, 4.729, 5.985], [3.746, 9.859, 6.452], [6.428, 7.874, 8.313], [5.076, 3.48, 5.824], [2.205, 9.547, 5.911], [0.645, 10.102, 5.756], [0.906, 2.618, 6.086], [0.977, 9.071, 8.723], [0.717, 1.18, 5.284], [4.68, 3.796, 10.147], [3.995, 2.358, 6.352], [5.842, 6.102, 6.391], [2.51, 2.918, 5.96], [4.596, 0.791, 8.735], [4.444, 0.994, 10.289], [0.59, 2.769, 7.706], [10.373, 3.712, 5.41], [0.059, 8.686, 11.233], [10.183, 8.895, 5.061], [6.47, 7.438, 13.744], [6.06, 1.569, 12.41], [2.499, 4.717, 11.374], [9.78, 4.65, 22.117], [6.104, 1.774, 17.799], [7.981, 4.879, 18.552], [6.61, 6.4, 18.099], [1.031, 0.515, 22.41], [6.28, 8.423, 23.507], [2.776, 3.177, 23.509], [6.28, 9.897, 22.118], [9.442, 3.481, 18.627], [9.843, 1.905, 19.763], [6.279, 1.925, 21.925], [9.322, 6.388, 17.97], [4.681, 8.415, 19.819], [4.528, 1.88, 23.882], [1.029, 1.885, 23.882], [4.642, 0.629, 20.3], [6.084, 2.026, 19.793], [9.779, 3.179, 23.51], [2.781, 9.9, 22.124], [9.762, 7.175, 19.757], [6.276, 3.176, 23.509], [3.643, 4.508, 17.814], [1.029, 7.133, 23.883], [9.782, 8.428, 23.511], [2.994, 5.863, 16.401], [2.78, 1.927, 21.924], [6.322, 8.923, 17.792], [4.529, 0.513, 22.409], [4.527, 5.762, 22.403], [0.92, 9.922, 18.149], [6.282, 7.174, 21.92], [4.166, 5.93, 20.32], [8.025, 1.88, 23.881], [2.865, 1.361, 19.642], [7.32, 4.25, 16.679], [2.868, 4.589, 19.666], [8.03, 7.13, 23.876], [1.028, 5.767, 22.407], [6.544, 7.701, 19.584], [1.025, 4.327, 23.936], [6.324, 3.895, 19.122], [1.445, 3.018, 19.35], [8.365, 9.341, 16.012], [4.528, 4.322, 23.931], [5.393, 3.735, 17.066], [10.42, 2.347, 15.51], [9.785, 1.93, 21.926], [2.78, 8.426, 23.509], [2.6, 0.622, 14.868], [4.07, 2.981, 19.859], [1.008, 0.637, 20.255], [10.117, 0.919, 18.037], [8.028, 4.323, 23.932], [8.089, 5.924, 20.316], [9.782, 9.9, 22.123], [8.343, 8.528, 19.756], [3.671, 2.545, 12.237], [6.278, 4.647, 22.117], [2.828, 7.764, 19.925], [7.989, 1.231, 20.171], [4.531, 7.128, 23.876], [2.778, 7.177, 21.923], [9.79, 7.179, 21.924], [1.274, 4.875, 16.442], [8.028, 5.762, 22.405], [1.258, 5.93, 20.245], [2.776, 4.65, 22.121], [8.029, 0.512, 22.41], [4.531, 9.57, 23.934], [8.028, 9.572, 23.935], [1.032, 9.576, 23.939], [4.604, 6.375, 13.881], [9.75, 0.282, 15.318], [5.007, 5.443, 15.76], [3.595, 7.849, 15.655], [8.55, 3.316, 15.287], [2.205, 9.115, 14.633], [3.675, 7.853, 12.813], [0.822, 9.402, 16.296], [4.289, 8.781, 17.476], [6.792, 0.163, 16.606], [7.858, 1.399, 15.229], [2.878, 7.09, 18.063], [4.307, 2.579, 15.846], [8.97, 7.806, 13.162], [2.832, 9.814, 18.776], [0.845, 3.035, 17.237], [0.599, 5.277, 13.766], [2.5, 1.451, 17.436], [7.862, 7.09, 16.023], [0.05, 10.048, 13.547], [0.789, 8.449, 19.487]]}, "structure_after_r2SCAN": {"cell_angstrom": [10.5, 10.5, 29.0], "elements": "Si Si Si O O Si O Si O O O O O Si O Si O Si O O O Si O O Si O O O O O Si Si Si O Si Si O Si O O O O Si O Si O O O O O Si Si O O O Si Si O O O Si O O Si O O O O O O O O O O Hf O Hf Hf Hf O O Hf O O O O O O Hf Hf O Hf Hf O O Hf Hf O O Hf Hf Hf O O O Hf O Hf O Hf Hf O O O O O Hf O O Hf O O O O O O O O O O Hf O O O O O Hf O O Hf O O O Hf In O O In In O O In In O O O O O In La O La O O", "tags": "01111111100001010101110111110010001100111110011111000000000100001001011121112222112112211221212212122121211122121112112211112121121122212122222111111111111111111111", "positions_angstrom": [[6.223, 4.49, 6.429], [6.088, 4.322, 9.518], [8.467, 2.569, 10.328], [4.918, 4.949, 12.407], [4.768, -0.19, 16.144], [1.4, 5.567, 10.501], [1.08, 4.92, 9.061], [3.648, 0.977, 15.865], [0.174, 5.645, 11.502], [4.187, 0.811, 5.778], [7.568, 8.087, 5.88], [6.368, 3.982, 7.957], [7.666, 4.291, 5.681], [3.912, 8.899, 11.578], [9.73, 7.758, 7.361], [4.606, 1.226, 11.882], [4.166, 2.169, 7.973], [7.35, 0.606, 12.016], [9.373, 4.705, 7.616], [8.562, 1.686, 11.722], [9.12, 5.047, 14.545], [10.444, 8.461, 12.776], [4.89, 8.663, 6.234], [1.039, 7.544, 13.557], [7.52, 8.152, 12.622], [6.054, 5.893, 9.819], [7.296, 7.774, 11.056], [7.007, 10.448, 10.583], [3.679, 10.112, 8.072], [10.27, 10.38, 7.089], [7.508, 0.189, 9.074], [9.988, 9.17, 8.103], [6.169, 7.696, 6.689], [6.127, 0.39, 8.254], [6.187, 7.483, 9.882], [3.968, 4.002, 11.514], [9.416, 6.224, 5.332], [9.2, 7.764, 5.827], [9.816, 3.365, 10.022], [2.896, 5.552, 14.225], [4.346, 10.225, 12.43], [2.034, 7.016, 10.129], [1.402, 8.5, 10.186], [8.571, 9.499, 8.78], [10.389, 3.931, 8.628], [4.886, 8.29, 10.436], [8.308, 1.589, 9.049], [7.233, 3.596, 10.408], [2.551, 9.402, 10.866], [7.504, 9.776, 12.919], [9.216, 4.729, 5.985], [3.746, 9.859, 6.452], [6.428, 7.874, 8.313], [5.076, 3.48, 5.824], [2.205, 9.547, 5.911], [0.645, 10.102, 5.756], [0.906, 2.618, 6.086], [0.977, 9.071, 8.723], [0.717, 1.18, 5.284], [4.665, 3.786, 10.069], [3.995, 2.358, 6.352], [5.842, 6.102, 6.391], [2.51, 2.918, 5.96], [4.596, 0.791, 8.735], [4.473, 0.996, 10.289], [0.59, 2.769, 7.706], [10.373, 3.712, 5.41], [0.101, 8.551, 11.155], [10.183, 8.895, 5.061], [6.537, 7.382, 13.671], [6.101, 1.547, 12.433], [2.504, 4.667, 11.332], [9.969, 4.423, 21.894], [6.254, 1.544, 17.589], [8.167, 4.646, 18.31], [6.78, 6.152, 17.88], [1.22, 0.288, 22.186], [6.469, 8.197, 23.283], [2.965, 2.95, 23.286], [6.469, 9.67, 21.894], [9.63, 3.247, 18.416], [10.018, 1.668, 19.537], [6.468, 1.698, 21.701], [9.494, 6.161, 17.75], [4.868, 8.184, 19.603], [4.717, 1.654, 23.659], [1.218, 1.658, 23.659], [4.826, 0.417, 20.084], [6.268, 1.809, 19.574], [9.968, 2.952, 23.286], [2.97, 9.673, 21.9], [9.939, 6.95, 19.531], [6.465, 2.949, 23.285], [3.803, 4.275, 17.606], [1.219, 6.906, 23.659], [9.972, 8.201, 23.288], [3.129, 5.652, 16.239], [2.969, 1.701, 21.7], [6.508, 8.664, 17.55], [4.718, 0.287, 22.185], [4.716, 5.535, 22.179], [1.121, 9.726, 17.934], [6.472, 6.947, 21.697], [4.366, 5.702, 20.107], [8.214, 1.654, 23.657], [3.052, 1.153, 19.436], [7.481, 4.018, 16.46], [3.051, 4.377, 19.454], [8.219, 6.904, 23.652], [1.218, 5.54, 22.183], [6.712, 7.44, 19.371], [1.214, 4.101, 23.712], [6.512, 3.669, 18.906], [1.629, 2.808, 19.155], [8.537, 9.17, 15.848], [4.717, 4.095, 23.707], [5.551, 3.529, 16.853], [10.543, 2.186, 15.334], [9.974, 1.703, 21.702], [2.969, 8.199, 23.286], [2.715, 0.451, 14.678], [4.259, 2.771, 19.655], [1.19, 0.418, 20.031], [10.258, 0.677, 17.817], [8.217, 4.096, 23.708], [8.282, 5.666, 20.09], [9.971, 9.673, 21.899], [8.502, 8.283, 19.538], [3.721, 2.536, 12.217], [6.468, 4.42, 21.894], [2.998, 7.567, 19.724], [8.171, 1.004, 19.962], [4.72, 6.902, 23.652], [2.967, 6.95, 21.699], [9.979, 6.952, 21.7], [1.408, 4.686, 16.282], [8.217, 5.535, 22.181], [1.437, 5.716, 20.039], [2.965, 4.423, 21.897], [8.218, 0.285, 22.186], [4.721, 9.344, 23.71], [8.217, 9.345, 23.711], [1.221, 9.349, 23.716], [4.711, 6.307, 13.79], [9.904, 0.128, 15.178], [5.138, 5.251, 15.57], [3.749, 7.64, 15.509], [8.671, 3.127, 15.01], [2.379, 8.926, 14.437], [3.714, 7.846, 12.785], [1.0, 9.191, 16.102], [4.47, 8.574, 17.293], [6.938, -0.045, 16.387], [7.978, 1.219, 15.005], [3.052, 6.846, 17.901], [4.443, 2.372, 15.66], [9.014, 7.727, 13.097], [3.026, 9.589, 18.59], [0.986, 2.84, 17.048], [0.727, 5.09, 13.601], [2.634, 1.216, 17.247], [8.016, 6.934, 15.846], [0.128, 9.936, 13.387], [0.954, 8.231, 19.247]]}, "run_times": ["melt and quench of 2 cells with the learned potential PET-MAD, 64 runs (164 atoms): 2,007 to 5,425 s each on 4 vCPUs (AMD EPYC, Intel Xeon).", "r²SCAN relaxation, 127 runs (164 atoms): 134 to 1,088 s each on 16 vCPUs (AMD EPYC, Intel Xeon).", "HSE06 single point, 4 runs (164 atoms): 428 to 749 s each on 16 vCPUs (AMD EPYC)."]}